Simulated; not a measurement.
{"formula": "V2O3F3", "space_group": "P1", "property": "effective masses", "method": {"name": "r²SCAN+U without spin–orbit coupling or phonons, as the bare bands' conductivity masses, averaged over each edge's carriers at 300 K", "program": "The DFT code and BoltzTraP2 26.3.1"}, "notes": ["A carrier's mass is the harmonic mean over directions.", "The distance to the next band is the least at one k-point, among the states within 0.1 eV of the edge.", "The moments are held in their order, which a real crystal may have lost at 300 K. Another order, even of nearly the same energy, can halve or double a heavy mass.", "Values are capped at 50 mₑ. A heavier mass is only rough, and the interpolation's noise can make it far too light.", "These masses can depend strongly on the U, and with the same U two codes differed by a quarter in one of our tests. Real carriers in such a crystal may hop as small polarons, which are left out.", "The remaining notes are on the crystal's structure and ground state.", "r²SCAN+U can choose the wrong magnetic order, or give one to a crystal that really has none.", "A U can give moments to a compound with one d electron that really has none, as it does the metal SrVO₃, and VO₂, whose ions really pair."], "caution": "Some of these results are doubtful; see the notes after them.", "structure": {"cell": {"a": 5.124, "b": 5.16, "c": 9.086, "alpha": 75.01, "beta": 73.62, "gamma": 60.61}, "sites": [["V", "1a", 0, 0, 0], ["V", "1a", 0.1777, 0.2673, 0.2607], ["V", "1a", 0.4041, 0.5366, 0.5001], ["V", "1a", 0.6966, 0.787, 0.7606], ["O", "1a", 0.0856, 0.7062, 0.6203], ["O", "1a", 0.153, 0.0653, 0.1146], ["O", "1a", 0.286, 0.4617, 0.3712], ["O", "1a", 0.3018, 0.8279, 0.8682], ["O", "1a", 0.7423, 0.9483, 0.8753], ["O", "1a", 0.8586, 0.3105, 0.3748], ["F", "1a", 0.4313, 0.8825, 0.3746], ["F", "1a", 0.5014, 0.1437, 0.6175], ["F", "1a", 0.5806, 0.2074, 0.1187], ["F", "1a", 0.6547, 0.5626, 0.6194], ["F", "1a", 0.8913, 0.3818, 0.8722], ["F", "1a", 0.9948, 0.6434, 0.1217]], "relaxed_in": "r²SCAN+U (U = 1 eV on V)", "starting_structure": "a calculated one from the Materials Project"}, "values": {"electron_mass_mₑ": 5.6, "electron_masses_by_direction_mₑ": {"at 9° from [011]": 3.2, "at 17° from a": 5.5, "at 26° from the normal to the ac plane": 26}, "electron_density_of_states_mass_mₑ": 8.9, "effective_density_of_conduction_states_at_300_K_per_cm3": 6.6e+20, "distance_to_the_next_conduction_band_of_its_spin_eV": 0.01, "hole_mass_mₑ": 29, "hole_masses_by_direction_mₑ": {"at 12° from [1−10]": 17, "at 11° from [11−1]": 27, "at 2° from [111]": "over 50"}, "hole_density_of_states_mass_mₑ": 14, "effective_density_of_valence_states_at_300_K_per_cm3": 1.3e+21, "distance_to_the_next_valence_band_of_its_spin_eV": 0.03}, "ground_state": {"method": "r²SCAN+U", "program": "dft", "energy_above_hull_meV_per_atom": 21, "magnetic_order": "antiferromagnetic"}, "notes_on_the_results": {"notes": ["Holes: 17.3 mₑ at 12° from [1−10], 27.4 at 11° from [11−1] and 97 at 2° from [111], with a harmonic mean of 28.7. Their density-of-states mass, with all bands and valleys, is 14.2 mₑ. At the edge's own wavevector, the next band of its spin lies 0.10 eV lower. Among the states within 0.1 eV of the edge, that vertical distance falls to about 0.03 eV.", "The gap of these bands, 1.49 eV, is well under HSE06's, 2.83, but HSE06 can overstate the gaps of such compounds, so either may be the nearer.", "The magnetic cell is twice as large as the crystal's primitive cell. That folds the bands, so the next band can be the same one, brought from another wavevector.", "The remaining notes are on the crystal's structure and ground state.", "Another structure of this formula, one from the Materials Project in space group P1 too but with its atoms arranged differently, lies 9 meV per atom below the crystal."], "on_the_method": {"known_error": "We have no test on magnets or on bands as narrow as its electrons' and holes', whose masses depend strongly on the functional and the U, and whose real carriers often hop as small polarons."}}, "run_times": {"this_property": ["r²SCAN+U single point with band energies, 6 runs (32 atoms, 112 k-points, spin-polarised): from 40 s (bands at 1 k-point) to 5.2 min (bands at 298 k-points) on 16 vCPUs, summing to 18 min.", "BoltzTraP2, band interpolation and Boltzmann transport (32 atoms, 16 bands, 574 irreducible k-points): 7 s on 4 vCPUs (Intel Xeon).", "Together these used 4.8 vCPU-hours."]}}